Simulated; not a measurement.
{"material": "amorphous Al₈₉Y₁₁ oxide", "family": "amorphous high-κ oxides", "design": {"base": "Al", "second": "Y", "second_percent": 11, "third": null, "third_percent": 0, "fourth": null, "fourth_percent": 0, "nitrogen": 0}, "nominal_atomic_percent": {"Al": 35.6, "O": 60.0, "Y": 4.4}, "method": "One cell of this glass, which learned potentials quenched from the melt and DFT then relaxed. One cell's values scatter about the glass's. Springs kept the hot anions from pairing. So fast a quench leaves more disorder than a real glass has, and the composition may really crystallise or unmix. VASP then calculated the cells in r²SCAN+rVV10 at one k-point, without spin. A cell counts as relaxed if no force is over 0.15 eV/Å. A learned potential proposes how the ions follow a strain or a field, and directions in which it slides are pinned. That can leave one cell's modulus a fifth too high. The moduli are Voigt's averages, an upper bound. Neighbours are counted within 1.32 times the cation's usual distance to its three nearest anions, and their means are over the cations. The mean bond length averages each kind of bond's median. The formation energy is from the elements' crystals and molecules, whose runs had their own cutoff and k-meshes, with no correction. The electrons' responses are plain r²SCAN's. The spectrum is of independent electrons on a finer mesh, with the empty bands raised by HSE06's shift. Tauc's line is fitted where α is 30,000 to 200,000 per cm, and no gap is given where it ends well below the cells' lowest transitions. The index is at 633 nm, from ε∞ in a finite field, with that spectrum's dispersion.", "check_against_measurements": {"summary": "Against measurements on dense films and bulk glasses of oxides and oxynitrides, this method's mean error, and its root-mean-square error in a change, were: density 1% low and 5% (45 cases); Young's modulus 18% low and 21% (29 cases); index 1% high and 3% (34 cases); dielectric constant κ 3% low and 37% (76 cases); Tauc gap 13% low and 23% (31 cases, and 1 with no value). Over amorphous materials of all sorts, they were 1% high and 2% for 50 bond lengths, and 1% high and 13% for 53 coordination numbers. No formation energy or thermal conductivity was compared.", "properties": {"density": {"bar": "met", "least_change_taken_as_resolved": "12%"}, "Young's modulus": {"bar": "missed, with an error in a change of 21% (23% among films), against a bar of 11% and 64% for predicting no change", "least_change_taken_as_resolved": "26%"}, "refractive index": {"bar": "missed, with an error in a change of 4.1% among films, against a bar of 3.5% and 19% for predicting no change", "least_change_taken_as_resolved": "7%"}, "dielectric constant κ": {"bar": "missed, with an error in a change of 37% (45% among films), against a bar of 15% and 90% for predicting no change", "least_change_taken_as_resolved": "57%"}, "Tauc gap": {"bar": "missed, with an error in a change of 23%, against a bar of 9% and 39% for predicting no change", "least_change_taken_as_resolved": "26%"}, "mean bond length": {"bar": "missed, with an error in a change of 2.7% among films, against a bar of 2% and 22% for predicting no change", "least_change_taken_as_resolved": "4%"}, "mean coordination number": {"bar": "missed, with an error in a change of 13% (15% among films), against a bar of 10% and 69% for predicting no change", "least_change_taken_as_resolved": "17%"}}}, "atoms_in_the_cell": {"Al": 36, "O": 60, "Y": 4}, "density_g_per_cm3": 3.477, "youngs_modulus_gpa": 153.565, "mean_coordination": 4.925, "mean_bond_length_angstrom": 1.902, "formation_energy_ev_per_atom": -3.291, "bulk_modulus_gpa": 121.531, "shear_modulus_gpa": 59.549, "failures": [], "structure_from_the_learned_potential": {"cubic_cell_side_angstrom": 10.314, "positions_angstrom": {"Al": [[7.645, 10.07, 5.971], [4.03, 3.989, 8.897], [2.87, 2.509, 6.67], [1.238, 3.739, 9.663], [3.158, 2.983, 1.222], [8.51, 0.061, 1.171], [9.943, 8.704, 2.748], [2.794, 5.841, 6.546], [6.482, 2.525, 3.319], [9.039, 2.138, 9.176], [4.96, 7.28, 1.998], [6.308, 9.01, 10.028], [7.596, 7.028, 4.755], [0.728, 3.955, 6.987], [5.664, 4.554, 5.948], [9.885, 5.617, 4.397], [4.957, 1.024, 5.534], [3.581, 0.585, 9.232], [4.809, 6.501, 9.301], [0.171, 0.752, 6.555], [8.288, 3.745, 5.076], [0.108, 6.48, 8.878], [4.369, 4.899, 3.48], [6.52, 2.545, 7.538], [2.417, 6.216, 0.498], [7.328, 7.261, 7.722], [6.373, 4.529, 0.896], [3.093, 9.532, 6.856], [0.797, 1.016, 1.103], [9.02, 9.451, 8.532], [9.977, 5.51, 1.534], [5.443, 1.432, 0.761], [1.954, 6.985, 3.359], [7.6, 6.833, 1.894], [1.654, 8.952, 9.389], [6.518, 9.774, 3.136]], "O": [[3.185, 9.139, 8.551], [1.262, 6.182, 4.738], [7.967, 5.259, 1.179], [1.036, 2.214, 6.286], [6.606, 6.581, 6.23], [8.732, 6.654, 8.483], [3.597, 1.015, 7.465], [2.893, 7.674, 6.261], [3.469, 1.888, 5.042], [4.206, 9.74, 5.495], [4.322, 5.559, 5.35], [6.554, 7.062, 3.338], [7.863, 8.923, 7.319], [9.331, 7.141, 2.055], [3.947, 1.439, 1.812], [10.222, 4.547, 2.985], [2.364, 3.344, 8.284], [8.078, 2.478, 3.963], [1.497, 9.955, 6.313], [8.03, 9.483, 9.956], [6.198, 2.908, 1.571], [0.249, 5.174, 10.195], [2.327, 4.166, 5.99], [10.282, 9.7, 1.304], [9.309, 7.418, 4.725], [5.283, 5.408, 1.991], [6.824, 8.971, 4.871], [10.164, 3.34, 8.514], [5.558, 4.888, 9.657], [2.904, 4.557, 0.073], [9.944, 4.181, 5.574], [3.688, 6.751, 3.27], [1.476, 7.279, 9.799], [4.904, 3.384, 7.257], [6.727, 0.399, 1.523], [4.859, 8.961, 2.855], [1.473, 2.641, 0.693], [6.455, 1.049, 6.533], [9.385, 1.526, 0.498], [5.774, 0.973, 3.918], [1.319, 1.26, 2.856], [0.227, 8.621, 8.305], [5.954, 7.725, 8.75], [1.278, 8.614, 3.557], [9.552, 0.771, 8.11], [5.16, 0.028, 9.894], [3.789, 5.72, 8.08], [1.424, 6.279, 1.897], [5.618, 3.794, 4.27], [8.311, 9.466, 2.775], [6.42, 7.783, 0.982], [0.977, 5.821, 7.431], [1.971, 0.23, 10.153], [7.323, 2.35, 9.028], [8.095, 5.342, 4.383], [7.224, 3.782, 6.478], [4.215, 2.382, 9.906], [3.081, 3.879, 2.809], [3.955, 7.121, 0.442], [9.288, 0.049, 5.545]], "Y": [[3.151, 0.222, 3.393], [1.336, 3.157, 4.009], [4.848, 7.743, 4.982], [0.617, 8.015, 6.011]]}}, "structure_relaxed_by_dft": {"cubic_cell_side_angstrom": 10.298, "positions_angstrom": {"Al": [[7.625, 10.048, 5.964], [4.023, 3.988, 8.873], [2.864, 2.513, 6.658], [1.237, 3.737, 9.648], [3.16, 2.976, 1.211], [8.493, 0.069, 1.168], [9.942, 8.703, 2.712], [2.783, 5.835, 6.517], [6.48, 2.514, 3.31], [9.021, 2.146, 9.171], [4.954, 7.266, 1.99], [6.299, 8.997, 10.021], [7.575, 7.008, 4.763], [0.726, 3.956, 6.984], [5.67, 4.564, 5.941], [9.867, 5.61, 4.406], [4.951, 1.036, 5.521], [3.575, 0.584, 9.215], [4.791, 6.497, 9.277], [0.169, 0.756, 6.546], [8.276, 3.733, 5.061], [0.107, 6.474, 8.866], [4.381, 4.889, 3.465], [6.505, 2.542, 7.535], [2.403, 6.205, 0.495], [7.31, 7.24, 7.718], [6.379, 4.506, 0.87], [3.095, 9.527, 6.843], [0.793, 1.022, 1.097], [9.0, 9.439, 8.514], [9.954, 5.497, 1.536], [5.432, 1.422, 0.76], [1.957, 6.97, 3.354], [7.579, 6.797, 1.907], [1.644, 8.947, 9.374], [6.515, 9.748, 3.133]], "O": [[3.178, 9.124, 8.537], [1.269, 6.172, 4.734], [7.972, 5.236, 1.167], [1.03, 2.217, 6.285], [6.582, 6.537, 6.235], [8.713, 6.644, 8.488], [3.585, 1.021, 7.454], [2.888, 7.669, 6.243], [3.46, 1.892, 5.03], [4.214, 9.731, 5.494], [4.313, 5.548, 5.328], [6.536, 7.056, 3.342], [7.84, 8.901, 7.308], [9.308, 7.124, 2.085], [3.938, 1.428, 1.803], [10.209, 4.538, 2.988], [2.357, 3.345, 8.27], [8.075, 2.458, 3.953], [1.502, 9.954, 6.293], [8.015, 9.475, 9.938], [6.191, 2.894, 1.564], [0.259, 5.173, 10.184], [2.323, 4.162, 5.978], [10.269, 9.68, 1.262], [9.285, 7.376, 4.787], [5.311, 5.399, 1.98], [6.814, 8.944, 4.865], [10.145, 3.343, 8.507], [5.55, 4.887, 9.629], [2.903, 4.554, 0.068], [9.919, 4.185, 5.582], [3.688, 6.728, 3.254], [1.472, 7.274, 9.784], [4.896, 3.387, 7.245], [6.71, 0.382, 1.517], [4.846, 8.943, 2.846], [1.472, 2.641, 0.692], [6.441, 1.043, 6.532], [9.363, 1.54, 0.511], [5.775, 0.968, 3.913], [1.307, 1.249, 2.847], [0.221, 8.612, 8.285], [5.939, 7.72, 8.743], [1.273, 8.6, 3.536], [9.528, 0.78, 8.101], [5.151, 0.028, 9.873], [3.776, 5.716, 8.06], [1.415, 6.269, 1.896], [5.624, 3.786, 4.262], [8.319, 9.474, 2.782], [6.423, 7.767, 0.987], [0.976, 5.814, 7.423], [1.968, 0.242, 10.132], [7.3, 2.354, 9.033], [8.07, 5.324, 4.362], [7.218, 3.763, 6.468], [4.211, 2.385, 9.889], [3.093, 3.87, 2.793], [3.945, 7.107, 0.443], [9.271, 0.039, 5.547]], "Y": [[3.138, 0.214, 3.391], [1.345, 3.152, 3.997], [4.836, 7.733, 4.967], [0.622, 8.012, 6.008]]}}, "run_times": ["melt and quench on the learned potential PET-MAD-S 1.6 (with VASP's single points, to correct its pressure), 6 runs (100 atoms): 3,550 to 8,076 s each on 4 vCPUs (AMD EPYC, Intel Xeon).", "r²SCAN+rVV10 relaxation in VASP, 6 runs (100 atoms): 233 to 425 s each on 16 vCPUs (AMD EPYC, Intel Xeon).", "r²SCAN response to a field in VASP, 4 runs (100 atoms): 595 to 1,745 s each on 16 vCPUs (AMD EPYC, Intel Xeon).", "r²SCAN+rVV10 force constants in VASP, 4 runs (100 atoms): 400 to 437 s each on 16 vCPUs (AMD EPYC, Intel Xeon).", "r²SCAN+rVV10 elastic constants in VASP, 6 runs (100 atoms): 539 to 1,568 s each on 16 vCPUs (AMD EPYC, Intel Xeon).", "HSE06 levels in VASP, 4 runs (100 atoms): 137 to 217 s each on 16 vCPUs (AMD EPYC).", "r²SCAN optical spectrum in VASP, 4 runs (100 atoms): 517 to 775 s each on 16 vCPUs (AMD EPYC)."]}